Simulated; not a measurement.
{"formula": "AgTe", "space_group": "C2/m", "property": "relaxed structure and formation energy", "method": {"name": "r²SCAN+rVV10", "program": "dft", "known_error": "On layered crystals in our tests, it missed measured formation enthalpies by 0.08 eV per atom and volumes by 1.9% on average. Its competing phases and elements may have used any of our builds. Put on one zero, their energies agreed within 0.13 meV per atom in nine of ten, but about one magnetic run in fifty ended in another state."}, "notes": ["A learned potential took the relaxation's first steps, and DFT finished it. No distortion of lower symmetry was looked for, except any that an order of spins or orbitals brings, so the crystal may be unstable against one.", "The values with spin–orbit coupling rest on a further run, with no atom moved. All the others leave it out.", "The hull is built from a list of measured and predicted phases of these elements, in the same method. Most of those were relaxed by a learned potential and then loosely by DFT, which in a few left the potential's cell as it was.", "In our tests the cohesive energies of 22 transition metals missed by 0.4 eV per atom on average, and a compound carries its elements' errors in proportion.", "The states at the Fermi level are averaged over about 0.1 eV.", "The formation energy is relative to fcc Ag and trigonal Te."], "values": {"formation_energy_eV_per_atom": -0.031, "energy_above_hull_meV_per_atom": 30, "cohesive_energy_eV_per_atom": 2.87, "band_gap_eV": 0.0, "states_at_fermi_level_per_eV_per_atom": 0.41, "unenhanced_sommerfeld_coefficient_mJ_per_K2_per_mol_of_atoms": 0.97, "density_g_per_cm3": 7.69, "volume_Å3_per_atom": 25.43, "magnetic_order": "none", "formation_energy_with_spin_orbit_eV_per_atom": -0.029, "band_gap_with_spin_orbit_eV": 0.0, "states_at_fermi_level_with_spin_orbit_per_eV_per_atom": 0.38, "dimensions_of_bonding": 2, "is_polar": false, "nearest_neighbours_Å": {"Ag–Te": 2.8}, "neighbours": {"Ag": "4 Te (1 at 2.80, 1 at 2.92 and 2 at 2.95 Å) and 5 Ag (1 at 2.87, 2 at 2.91 and 2 at 3.12 Å)", "Te": "4 Ag (1 at 2.80, 1 at 2.92 and 2 at 2.95 Å) and 2 Te at 3.12 Å"}, "lowest_mixture_of_other_formulas": [{"formula": "Ag2Te", "space_group": "P2_1/c", "share_of_atoms": 0.75, "formation_energy_eV_per_atom": -0.081, "structure_is_from": "the Materials Project"}, {"formula": "Te", "share_of_atoms": 0.25}], "energy_above_that_mixture_meV_per_atom": 30}, "measured": ["Measured on AgTe (orthorhombic, Pnma): band gap 0.73 eV.", "Measured on AgTe (empressite, Pnma): density 7.51 g/cm³ (298 K).", "Measured on AgTe (empressite, Pnma): density 7.51 g/cm³ (298 K, specific gravity).", "Measured on AgTe (Pnma): volume 25.74 Å³/atom (diffraction)."], "structure": {"cell": {"a": 8.87, "b": 3.121, "c": 8.619, "beta": 121.52}, "sites": [["Ag", "4i", 0.1896, 0, 0.0999], ["Te", "4i", 0.02, 0, 0.2974]], "relaxed_in": "r²SCAN+rVV10", "before_relaxation": {"source": "a calculated one from the Alexandria database", "space_group": "C2/m", "cell": {"a": 8.93, "b": 3.231, "c": 8.507, "beta": 119.82}, "sites": [["Ag", "4i", 0.1885, 0, 0.1035], ["Te", "4i", 0.0062, 0, 0.2959]]}}, "notes_on_the_results": {"notes": ["Through its 4 Te, Ag shares edges with 3 Ag, and corners with 6 Ag (Ag–Te–Ag 64 to 110°).", "The strongest bonds, judged by their lengths, form layers, and the shortest contact between those is Te–Te at 3.69 Å.", "Another structure of this formula, a measured one (COD 9003495) in space group Pnma, lies 22 meV per atom below the crystal. That structure has a formation energy of −0.053 eV per atom and 25.9 Å³ per atom, and is listed with 32 atoms in its primitive cell. On its own mesh of k-points, that structure's gap is 0.6 eV in r²SCAN+rVV10 (a full calculation, which looks between those k-points, may find it up to 1 eV narrower, or closed).", "No lower state came from starting with parallel spins."]}, "run_times": {"relaxation_and_ground_state": ["The learned potential PET-MAD, first guess at the structure, which DFT may not use (4 atoms): 11 s on 4 vCPUs (Intel Xeon).", "r²SCAN+rVV10 single point, 4 runs (4 atoms): from 8 s (320 k-points, light settings) to 13 s (320 k-points, spin-polarised, light settings) on 4 vCPUs (AMD EPYC), summing to 45 s.", "r²SCAN+rVV10 relaxation, 2 runs (4 atoms): 13 s (432 k-points, 9 steps) and 35 s (2,400 k-points, 7 steps) on 16 vCPUs (AMD EPYC).", "r²SCAN+rVV10 single point with band energies (4 atoms, 525 k-points, bands at 590 k-points): 11 s on 16 vCPUs (AMD EPYC).", "r²SCAN+rVV10 single point with density of states (4 atoms, 1,701 k-points): 13 s on 16 vCPUs (AMD EPYC).", "r²SCAN+rVV10+SOC single point with density of states (4 atoms, 1,701 k-points): 44 s on 16 vCPUs (AMD EPYC).", "Together these used 35 vCPU-minutes."]}}